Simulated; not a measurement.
{"fragment": "O", "formula": "O", "covered_by": "O*, 16 in the cell, or 11.8 a nm²", "face": "Ru(10-15)", "about": "Part of a network of reactions for the thermal atomic layer deposition of Ru on itself. The slab was cut from the crystal at rev-vdW-DF2's lattice (a = 2.711, c = 4.276 Å), and is 7.2 Å thick, with its lowest 50% of atoms held. It has narrow (0001) terraces, between steps of both close-packed sorts. In rev-vdW-DF2's tests of this slab with Cl, CO and an adatom, a finer k-mesh than the energies' moved an energy of adsorption by up to 0.01 eV (0.6%), a wider cell (where the site was the same) by 0.01 eV (0.6%), and more held layers by 0.13 eV (7.0%), where the percentages are of those energies' mean size.", "method": "Plane-wave PAW DFT in our DFT code. rev-vdW-DF2 made the structures and vibrations, from starts that learned potentials proposed, and r²SCAN+rVV10, optB88-vdW and RPBE are single points on those structures. optB88-vdW is close kin to rev-vdW-DF2, so their agreement shows little. RPBE has no dispersion, so it binds large fragments too weakly, to the slab and to each other. A star marks what is adsorbed. Energies are electronic, with no zero-point energy unless they say so. PET-MAD ran with D3 dispersion. The slab is Ru80, with its lowest 40 atoms held, in a cell of 1.35 nm² by 22.5 Å, with a dipole correction. Its k-mesh is 2×2 shifted for structures and 3×3 for energies, which are extrapolated from a Gaussian smearing of 0.2 eV. Each energy had a search for lower electronic states. rev-vdW-DF2's also tested for a magnet, and the other methods have spin only where it found one. In a bond or a structure the slab's atoms are marked (s) and the layer's (l), and z is from the slab's highest atom under the layer alone. Atoms count as bonded within 1.22 times the sum of their covalent radii plus 0.1 Å, and hollows of different stacking aren't told apart. Wavenumbers are with the slab held still, so by the reduced mass the stretch of a bond to one of its atoms is too low, by up to about half where that atom is much the lighter. The layer is held still too, so the stretch of a heavy atom's bond to one of its light atoms can be several times too low. The layer's copies are spectators, and whatever the equation names is added to them. Every structure has that same count, which stay whole on the slab but are arranged anew, and its energy is taken against the layer alone, as its own search arranged it, which needn't be the lowest way. What is added can squeeze the spectators into the rest of a small cell, which can cost more than on a wide face at this coverage. Only a metal atom that is added, bare or in a complex, may bond to spectators, and not if one of its ligands is their like. Any other bond to one counts as another species, and so as another step. Whether such a layer would form, or last at a process's temperature, isn't tested here.", "the_layer_alone_in_rev-vdW-DF2": {"copies_by_their_bonds": {"O to 3 Ru": 12, "O to 2 Ru": 4}}, "known_errors": ["Against 9 binding energies of H, O and small molecules on Ru, Rh and Ir, derived from measurements, the mean absolute error was 0.33 eV (29% of the mean size) in rev-vdW-DF2, 0.49 (43%) in r²SCAN+rVV10, 0.33 (29%) in optB88-vdW and 0.29 (25%) in RPBE. In rev-vdW-DF2, all of them were too strong. RPBE's error is mostly that of NH₃ and two alkanes, which it binds too weakly or not at all. In rev-vdW-DF2, 7 differences between them of over 0.2 eV (0.61 on average) were 25% off, and 100% had the right sign. So rev-vdW-DF2 missed our pass mark (0.2 eV and 25%, with differences under 50% off and 85% right in sign). Trends between faces are barely tested. No measured case had a halogen, a precursor or a large ligand, or was on Mo or a compound.", "That check is of clean faces. Among spectators only two values were checked, water's binding among O on Ru and CO's barrier to burning among O on Rh (with 0.44 of a layer, against the measured 0.5), and the mean absolute error was 0.18 eV (20% of the mean size) in rev-vdW-DF2, 0.33 (37%) in r²SCAN+rVV10, 0.18 (21%) in optB88-vdW and 0.27 (30%) in RPBE. These are too few for a pass.", "A lower arrangement may exist. A fragment that is no step's reactant has seldom had such a start.", "Of 161 random states and tops on covered faces, a search twice as long from another seed found one lower by over 0.1 eV for 29 (18%), by 1.12 eV at most, and only a higher one for 25. It found one for 1 of the 2 that had none.", "In 14 random cases with no spin in the narrower cells, VASP's r²SCAN+rVV10 gave the saddles' heights over their two ends within 0.008 eV of this program's on average (1.0% of their mean size), and 0.04 eV at worst."], "search": "The learned potential PET-MAD relaxed 64 starts, and then 48 changes to the lowest. Some were set aside, as it bonded to a spectator (6 starts). Another learned potential relaxed the lowest again. DFT relaxed 5 of the proposed structures.", "reaction": "H2O(g) → O* + H2(g)", "its_energy_eV": {"covered": {"rev-vdW-DF2": 0.94, "r²SCAN+rVV10": 1.01, "optB88-vdW": 0.91, "RPBE": 1.43, "range": "0.52 eV, 48% of their mean size (0.10 eV without RPBE)", "signs": "agree"}, "clean": {"rev-vdW-DF2": -0.78, "r²SCAN+rVV10": -0.83, "optB88-vdW": -0.83, "RPBE": -0.46}}, "rise_from_the_clean_face_eV": {"rev-vdW-DF2": 1.72, "r²SCAN+rVV10": 1.84, "optB88-vdW": 1.74, "RPBE": 1.9, "range": "0.18 eV, 10% of their mean size (0.12 eV without RPBE)", "signs": "agree"}, "in_rev-vdW-DF2": {"bonded": "O to 3 Ru", "bonded_on_the_clean_face": "O to 2 Ru", "bonds_to_the_slab_Å": {"O1–Ru(s)": [2.03, 2.03, 2.03]}, "bader_charge_e": -0.73, "work_function_eV": {"the_layer_alone": 6.55, "with_it": 6.73}, "wavenumbers_cm-1": "361 364 573", "to_the_nearest_spectators_Å": ["O1–O(l) 2.77", "O1–O(l) 2.85", "O1–O(l) 2.86"], "structure_Å": "O1 0.00 0.00 0.48; Ru(s) -0.04 1.30 -1.07; Ru(s) 0.24 -1.28 -1.08; Ru(s) -1.89 -0.22 -0.22; O(l) 2.71 0.29 -0.01; O(l) -2.26 -1.65 1.04; O(l) -2.58 1.12 1.01"}, "run_times": ["a search for a fragment's layers with the learned potential PET-MAD (112 atoms): 3,385 s on 16 vCPUs (AMD EPYC).", "anneals by molecular dynamics, and relaxations with a learned potential, and not DFT (96 atoms): 122 s on one shared H100.", "relaxations with a learned potential, and not DFT, 2 runs (96 to 97 atoms): 1 to 2 s each on one shared H100.", "rev-vdW-DF2 relaxation of a slab in our DFT code, 10 runs (96 to 97 atoms): 98 to 232 s each on 16 vCPUs (AMD EPYC, Intel Xeon).", "rev-vdW-DF2 single point on a slab in our DFT code, with a search for lower electronic states, 3 runs (96 to 97 atoms): 80 to 3,079 s each on 16 vCPUs (AMD EPYC, Intel Xeon).", "a search for a fragment's poses with the learned potential PET-MAD (81 atoms): 63 s on 16 vCPUs (AMD EPYC).", "a search for a fragment's poses among spectators with the learned potential PET-MAD (97 atoms): 405 s on 16 vCPUs (Intel Xeon).", "r²SCAN+rVV10 single point on a slab in our DFT code, with a search for lower electronic states, 2 runs (96 to 97 atoms): 322 to 348 s each on 16 vCPUs (AMD EPYC).", "optB88-vdW single point on a slab in our DFT code, with a search for lower electronic states, 2 runs (96 to 97 atoms): 145 to 243 s each on 16 vCPUs (Intel Xeon).", "RPBE single point on a slab in our DFT code, with a search for lower electronic states, 2 runs (96 to 97 atoms): 104 to 182 s each on 16 vCPUs (AMD EPYC, Intel Xeon).", "rev-vdW-DF2 force constants of an adsorbate by finite differences in our DFT code (97 atoms): 107 s on 16 vCPUs (AMD EPYC)."]}